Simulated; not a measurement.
{"formula": "Sc2Hf2C3", "space_group": "C2/m", "property": "relaxed structure and formation energy", "method": {"name": "r²SCAN", "program": "dft", "known_error": "On alloys and other crystals with few anions or none in our tests, it missed measured formation enthalpies by 0.05 eV per atom and volumes by 1.5% on average. Its competing phases and elements may have used any of our builds. Put on one zero, their energies agreed within 0.13 meV per atom in nine of ten, but about one magnetic run in fifty ended in another state."}, "notes": ["A learned potential took the relaxation's first steps, and DFT finished it. No distortion of lower symmetry was looked for, except any that an order of spins or orbitals brings, so the crystal may be unstable against one.", "The values with spin–orbit coupling rest on a further run, with no atom moved. All the others leave it out.", "The hull is built from a list of measured and predicted phases of these elements, in the same method. Most of those were relaxed by a learned potential and then loosely by DFT, which in a few left the potential's cell as it was.", "In our tests the cohesive energies of 22 transition metals missed by 0.4 eV per atom on average, and a compound carries its elements' errors in proportion.", "The states at the Fermi level are averaged over about 0.1 eV.", "A label such as C1 counts that element's sites, in the structure's order.", "The formation energy is relative to hcp Sc (ferromagnetic in r²SCAN, unlike the real metal; the moments lower that metal by about 40 meV per Sc atom), hcp Hf and graphite.", "Our list of phases has no other structure of this formula, so none was compared."], "values": {"formation_energy_eV_per_atom": -0.834, "energy_above_hull_meV_per_atom": 34, "cohesive_energy_eV_per_atom": 7.07, "band_gap_eV": 0.0, "states_at_fermi_level_per_eV_per_atom": 0.44, "unenhanced_sommerfeld_coefficient_mJ_per_K2_per_mol_of_atoms": 1.04, "density_g_per_cm3": 7.86, "volume_Å3_per_atom": 14.57, "magnetic_order": "none", "formation_energy_with_spin_orbit_eV_per_atom": -0.834, "band_gap_with_spin_orbit_eV": 0.0, "states_at_fermi_level_with_spin_orbit_per_eV_per_atom": 0.44, "dimensions_of_bonding": 3, "is_polar": false, "nearest_neighbours_Å": {"Hf–C": 2.24, "Sc–C": 2.28}, "neighbours": {"Sc": "4 C (2 at 2.28, 1 at 2.32 and 1 at 2.37 Å), 5 Sc (2 at 3.13, 2 at 3.29 and 1 at 3.57 Å) and 7 Hf at 3.18 to 3.44 Å", "Hf": "5 C (1 at 2.24, 2 at 2.31 and 2 at 2.33 Å), 7 Sc at 3.18 to 3.44 Å and 5 Hf (2 at 3.22, 1 at 3.24 and 2 at 3.29 Å)", "C1": "4 Hf at 2.31 Å and 2 Sc at 2.37 Å", "C2": "3 Hf (1 at 2.24 and 2 at 2.33 Å) and 3 Sc (2 at 2.28 and 1 at 2.32 Å)"}, "lowest_mixture_of_other_formulas": [{"formula": "HfC", "space_group": "Fm-3m", "share_of_atoms": 0.571, "formation_energy_eV_per_atom": -1.086, "structure_is_from": "the Materials Project"}, {"formula": "Sc2C", "space_group": "R-3m", "share_of_atoms": 0.429, "formation_energy_eV_per_atom": -0.579, "structure_is_by_analogy": true}], "energy_above_that_mixture_meV_per_atom": 34}, "structure": {"cell": {"a": 10.977, "b": 3.293, "c": 5.734, "beta": 100.17}, "sites": [["Sc", "4i", 0.1364, 0, 0.3709], ["Hf", "4i", 0.373, 0, 0.1073], ["C", "2a", 0, 0, 0], ["C", "4i", 0.2473, 0, 0.7551]], "relaxed_in": "r²SCAN", "before_relaxation": {"source": "a calculated one from the Alexandria database", "space_group": "C2/m", "cell": {"a": 10.991, "b": 3.301, "c": 5.744, "beta": 100.16}, "sites": [["Sc", "4i", 0.1363, 0, 0.3705], ["Hf", "4i", 0.3729, 0, 0.1073], ["C", "2a", 0, 0, 0], ["C", "4i", 0.2474, 0, 0.7545]]}}, "notes_on_the_results": {"notes": ["Through its 4 C, Sc shares edges with 2 Sc and 3 Hf, and corners with 3 Sc (Sc–C–Sc 93 to 180°) and 7 Hf. Through its 5 C, Hf shares edges with 3 Sc and 5 Hf, and corners with 7 Sc and 2 Hf (Hf–C–Hf 180°).", "No lower state came from starting with parallel or opposed spins."]}, "run_times": {"relaxation_and_ground_state": ["The learned potential PET-MAD, first guess at the structure, which DFT may not use (7 atoms): 12 s on 4 vCPUs (AMD EPYC).", "r²SCAN single point, 7 runs (7 atoms): from 11 s (324 k-points, light settings) to 48 s (324 k-points, spin-polarised, light settings) on 4 vCPUs (AMD EPYC), summing to 2.2 min.", "r²SCAN single point, 5 runs: from 11 s (7 atoms, 960 k-points) to 45 s (14 atoms, 162 k-points, spin-polarised, light settings) on 16 vCPUs (AMD EPYC), summing to 2.1 min.", "r²SCAN relaxation (7 atoms, 432 k-points, 5 steps): 9 s on 16 vCPUs (AMD EPYC).", "r²SCAN single point with band energies (7 atoms, 432 k-points, bands at 551 k-points): 11 s on 16 vCPUs (AMD EPYC).", "r²SCAN single point with density of states (7 atoms, 225 k-points, 1,800-point k-mesh for the density of states): 9 s on 16 vCPUs (AMD EPYC).", "r²SCAN+SOC single point with density of states (7 atoms, 225 k-points, 1,800-point k-mesh for the density of states): 26 s on 16 vCPUs (AMD EPYC).", "Together these used 59 vCPU-minutes."]}}